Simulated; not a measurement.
{"formula": "PtAgZn2", "space_group": "Pmmm", "property": "electric field gradients and quadrupole couplings", "method": {"name": "r²SCAN", "program": "dft", "known_error": "These runs use's own PAW data, which differ from the ground state's."}, "notes": ["The gradients are for atoms at rest. Vzz is the tensor's principal value of largest size. A coupling is the size of eQVzz/h, for the isotope's tabulated quadrupole moment Q (Stone, IAEA, INDC(NDS)-0833, 2021).", "Spin–orbit coupling is left out, which can move the gradients at and beside Pt. In our tests it moved some heavy elements' by next to nothing, and Bi's in Bi₂Se₃ by over half.", "We haven't compared a gradient at Pt with measurement, so the known error doesn't cover it."], "caution": "Some of these results are doubtful; see the notes after them.", "structure": {"cell": {"a": 2.843, "b": 3.552, "c": 5.892}, "sites": [["Pt", "1a", 0, 0, 0], ["Ag", "1c", 0, 0, 0.5], ["Zn", "2t", 0.5, 0.5, 0.234]], "relaxed_in": "r²SCAN", "starting_structure": "a calculated one from the Alexandria database"}, "values": {"sites": {"Pt": {"Vzz_1e21_V_per_m2": -14.6, "asymmetry": 0.73, "Vzz_axis": "along a (towards a neighbouring Pt)"}, "Ag": {"Vzz_1e21_V_per_m2": -4.59, "asymmetry": 0.65}, "Zn": {"Vzz_1e21_V_per_m2": -1.82, "asymmetry": 0.18, "isotope": "67Zn", "quadrupole_coupling_size_MHz": 5.37, "highest_NQR_line_MHz": 1.6}}}, "ground_state": {"method": "r²SCAN", "program": "dft", "energy_above_hull_meV_per_atom": 54, "magnetic_order": "none"}, "notes_on_the_results": {"notes": ["By Löwdin's projections in the DFT code, Pt's d orbitals hold 9.34 electrons, and dxy + dx²−y² − (dxz + dyz)/2 − dz² is +0.09, with z along the axis of Vzz. These counts move charge from anions to cations, so they compare only between sites with like neighbours, and to about 0.03 electron. A positive imbalance makes Vzz more positive, but uneven p orbitals, which aren't counted, often outweigh it.", "The gradient at Pt is what is left of large parts that cancel.", "At Ag and Zn, a coarser mesh of k-points may change the gradient by up to a quarter, or by 0.04 × 10²¹ V/m² where it is small.", "The remaining notes are on the crystal's structure and ground state.", "Another structure of this formula, one built by analogy in space group Fm-3m, lies 16 meV per atom below the crystal."]}, "run_times": {"this_property": ["r²SCAN single point with electric field gradients (4 atoms, 16,744 k-points): 2.8 min on 4 vCPUs (Intel Xeon).", "r²SCAN single point with electric field gradients on a coarser k-mesh as a check (4 atoms, 6,400 k-points): 45 s on 4 vCPUs (Intel Xeon).", "r²SCAN single point (4 atoms, 3,328 k-points): 51 s on 4 vCPUs (Intel Xeon).", "Together these used 18 vCPU-minutes."]}}